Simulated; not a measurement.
{"formula": "RuSi", "space_group": "C2/m", "property": "orbital make-up of the electronic states", "method": {"name": "r²SCAN, with Löwdin's projections of the states", "program": "our DFT code", "known_error": "In our tests on 61 crystals, our DFT code and VASP agreed within 0.05 eV on a centre and 1 point on a share nine times in ten, but another choice of orbitals often changes a share by 10 to 60% of itself, and typically moves a centre by 0.1 eV, or by 0.3 for an early metal's d and 0.7 for a metal's p."}, "notes": ["Our DFT code projects the states on free atoms' orbitals, made orthogonal by Löwdin's method, and our own script averages over energy, so counts and shares are approximate.", "A shell's centre is the mean energy of the middle 80% of its filled states, over all its element's atoms, and its marks are the means around their 10% and 90% points. Its count includes its share of the bonds, so a formally empty shell has one too.", "Energies are from the Fermi level, and states are counted down to −12 eV, or −17 for Si 3p. A shell may have gaps between its marks, so its centre is a mean and needn't be a level. Weight in a distant band can pull a mark far out, and the centre too.", "Densities of states are of both spins, and are converged to about 5%, except beside narrow peaks and in dips. Those at the Fermi level are averaged over about 0.1 eV, so beside a steep edge they take in its tail.", "The rest of the states lies in shells that aren't named, such as most elements' outer s, or in no orbital, as between the atoms. Most metals' empty p shells aren't projected on, so their neighbours' counts and shares take in part of that weight."], "values": {"filled_shells": {"Ru 4d": {"electrons_per_atom": 7.5, "centre_eV": -3.07, "lower_mark_eV": -6.5, "upper_mark_eV": -0.8}, "Si 3p": {"electrons_per_atom": 2.6, "centre_eV": -4.84, "lower_mark_eV": -9.1, "upper_mark_eV": -1.4}}, "states_at_the_fermi_level_per_eV_per_atom": 0.44, "mean_states_per_eV_per_atom_in_ranges_from_the_fermi_level": {"−1.5 to 0 eV": 0.68, "−0.3 to 0 eV": 0.48, "0 to 0.3 eV": 0.48, "0 to 1.5 eV": 0.31}, "shares_at_the_fermi_level_percent": {"Ru 4d": 76, "Si 3p": 15, "the rest": 9}, "states_at_the_fermi_level_per_eV_per_atom_of_its_element": {"Ru 4d": 0.67, "Si 3p": 0.13}}, "structure": {"cell": {"a": 8.761, "b": 2.862, "c": 4.217, "beta": 106.31}, "sites": [["Ru", "4i", 0.1184, 0, 0.2984], ["Si", "4i", 0.3755, 0, 0.1868]], "relaxed_in": "r²SCAN", "starting_structure": "a calculated one from the Alexandria database"}, "ground_state": {"method": "r²SCAN", "program": "our DFT code", "energy_above_hull_meV_per_atom": 98, "magnetic_order": "none"}, "notes_on_the_results": {"notes": ["Within 1.5 eV of the Fermi level the density of states, per eV and atom and averaged over about 0.1 eV, is highest (0.82) at −1.10 eV. Within 1.5 eV of the Fermi level it is lowest (0.19) at +1.15 eV.", "The remaining notes are on the crystal's structure and ground state.", "The crystal lies 98 meV per atom above another structure of this formula, one from the Materials Project in space group P2_13."]}, "run_times": {"this_property": ["Our DFT code, r²SCAN single point with density of states (4 atoms, 1,521 k-points, 9,216-point k-mesh for the density of states): 17 s on 16 vCPUs (AMD EPYC)."]}}